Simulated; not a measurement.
{"formula": "Na3CuTi3S8", "space_group": "R-3m", "property": "magnetic ground state among collinear orders", "method": {"name": "r²SCAN", "program": "dft", "known_error": "On metals with no moment on V to Ni or in an f shell in our tests, it told rightly whether a magnet has a net moment or is an antiferromagnet in 4 of 7, gave moments to 7 of 18 that have no magnetic order, and made weak magnets' moments several times too large. Its competing phases and elements may have used any of our builds. Put on one zero, their energies agreed within 0.13 meV per atom in nine of ten, but about one magnetic run in fifty ended in another state."}, "notes": ["The moments are spins alone, and a site's is that within a sphere whose radius is about 0.4 of its atom's shortest bond.", "A label such as S2 counts that element's sites, in the structure's order.", "The polarisation is averaged over about 0.1 eV, and is negative since it favours the spin of the negative moments."], "caution": "Some of these results are doubtful; see the notes after them.", "values": {"magnetic_order": "ferrimagnetic", "kind_of_order_is_decided_in_this_method": false, "net_moment_μB_per_formula_unit": 0.01, "magnetisation_T": 0.0, "site_moments_μB": {"Cu": 0.33, "Ti": -0.24, "S2": 0.08}, "spin_polarisation_at_fermi_level_percent": -90, "list_of_orders": [{"order": "the ground state's order (spins opposed in all of the Cu–Ti pairs at 3.54 Å and all at 6.93 Å)", "energy_meV_per_magnetic_atom": 0}, {"order": "spins opposed in all of the Cu–Ti pairs at 3.54 Å and none at 6.93 Å", "energy_meV_per_magnetic_atom": 0.9}, {"order": "spins opposed in none of the Cu–Ti pairs at 3.54 Å and all at 6.93 Å (0.1 μB on Ti)", "energy_meV_per_magnetic_atom": 4.5}, {"order": "parallel spins (0.2 μB on Cu and 0.1 μB on Ti)", "energy_meV_per_magnetic_atom": 4.5}]}, "structure": {"cell": {"a": 7.075, "c": 19.868}, "sites": [["Na", "9d", 0.5, 0, 0.5], ["Cu", "3a", 0, 0, 0], ["Ti", "9e", 0.5, 0, 0], ["S", "6c", 0, 0, 0.2626], ["S", "18h", 0.1635, 0.8365, 0.5987]], "relaxed_in": "r²SCAN", "starting_structure": "a calculated one from the Alexandria database"}, "ground_state": {"method": "r²SCAN", "program": "dft", "energy_above_hull_meV_per_atom": 69}, "notes_on_the_results": {"notes": ["Another order lies about as low in the rougher runs, and the net moment is small, so the kind of order isn't decided.", "By their coarse meshes of k-points, the list's energies can be several meV off.", "Spins are opposed in all of the Cu–Ti pairs at 3.54 Å and in none of the Ti–Ti pairs at 3.54 Å. DFT often gives a metal weak moments that the real one lacks, so this one's may not be real.", "This is the lowest state found from seven collinear starts. The list's distances and energies, per Cu or Ti atom, are from rougher runs with fewer k-points, on the structure relaxed from parallel spins. Some spins of a parallel start turned over by themselves, so there is no relaxed parallel state to compare with. The list leaves out the state without moments, which lies at +9.9.", "The spin of the positive moments has a gap of 0.14 eV, with the Fermi level within 0.05 eV of its lower edge."]}}